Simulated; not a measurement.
{"formula": "Hf4Ru3Rh", "space_group": "Pmmm", "property": "optical response and colour of a metal", "method": {"name": "r²SCAN", "program": "dft", "known_error": "In our tests on 21 metals, its reflectance near 633 nm missed the measured one by 4 percentage points in the median, but by 19 to 28 in copper, TiN and AuAl₂, and in an earlier test by 38 in VN."}, "notes": ["The spectrum is that of independent particles, without local fields or spin–orbit coupling. The free electrons' damping isn't calculated, but taken as 0.1 eV. The transitions between bands are smeared by 0.1 eV, and their lifetimes, which would smooth peaks and dips, are left out.", "A reflectance is a flat surface's at normal incidence, and the colour is that of its mirror reflection in daylight. They and ε are means over polarisations. The film is free-standing and has that mean ε, and the sunlight is AM1.5G. The sphere is far smaller than the wavelength, and a value for a range is a mean over photon energy. The dip is the lowest clear local minimum from 390 to 750 nm, and its place is only rough.", "The lowest plasmon is taken as the first energy at which ε₁ rises through zero with an ε₂ under 2, or under 5 if that zero is sharp. The strongest peak of energy loss can lie far higher. Over 8 eV ε₁ often grazes zero, so the plasmon can be many eV wide, and another zero could have counted. Its energy hasn't been tested against measurement."], "structure": {"cell": {"a": 3.247, "b": 4.567, "c": 9.13}, "sites": [["Hf", "1a", 0, 0, 0], ["Hf", "1c", 0, 0, 0.5], ["Hf", "2r", 0, 0.5, 0.2481], ["Ru", "1f", 0.5, 0.5, 0], ["Ru", "2s", 0.5, 0, 0.2509], ["Rh", "1h", 0.5, 0.5, 0.5]], "relaxed_in": "r²SCAN", "starting_structure": "a calculated one from the Alexandria database"}, "values": {"unscreened_plasma_energy_of_free_electrons_eV": 4.41, "least_unscreened_plasma_energy_over_polarisations_eV": 4.18, "polarisation_of_plasmon_and_onset": "none, as they are those of the mean ε", "lowest_plasmon_eV": 12.57, "interband_onset_eV": null, "reflectance_percent": {"450 nm": 43, "550 nm": 45, "633 nm": 49, "650 nm": 49}, "permittivity_at_633_nm": {"ε1": 3.3, "ε2": 18}, "dip_in_reflectance": {"wavelength_nm": 460, "reflectance_percent": 43}, "interband_ε2": {"0.5 eV": 50, "0.75 eV": 35, "1 eV": 25, "1.25 eV": 23, "1.5 eV": 20, "2 eV": 17, "3 eV": 15, "5 eV": 14}, "colour_CIELAB": {"L*": 73, "a*": 2, "b*": 3, "C*": 4}, "sunlight_absorbed_by_an_opaque_piece_percent": 47, "daylight_through_a_10_nm_film_percent": 28, "width_of_hyperbolic_range_eV": 0.0, "absorption_of_a_small_sphere_in_water_um2_per_um3": {"400 to 700 nm": 12, "700 to 1350 nm": 6.1}, "mean_interband_ε2_from_800_to_2500_nm": 28}, "ground_state": {"method": "r²SCAN", "program": "dft", "energy_above_hull_meV_per_atom": 24, "magnetic_order": "none"}, "notes_on_the_results": {"notes": ["The free electrons' plasma energy is 4.41 eV (4.5 along a, 4.6 along b and 4.2 along c). The mean ε₁ first rises through zero at 1.33 eV, but with an ε₂ of 23 that is too damped to count as a plasmon. The lowest zero that is sharp, or has little loss, is the plasmon at 12.57 eV.", "Up to 8 eV, the mean ε₂ of the transitions between bands has local peaks of 20 at 4.1 eV and 13 at 6.6 eV. It is already over 1 at 0.3 eV, the lowest energy that is looked at, so no onset is given. A clear window, in which it stays under 1 just above the plasmon, is looked for only where the plasmon lies under 5 eV.", "The absorption of a small sphere of it in water has no strong, clear peak between 0.5 and 5 eV, but rises to 38 μm² per μm³ by 5 eV. The sphere's plasmon needs ε₁ near −3.5 and a small ε₂.", "From 1.30 eV to 1.43 eV, ε₁ is negative for one polarisation and positive for another, and that is the widest of several such stretches. But to count as hyperbolic it has to be larger in size than ε₂ in both, and no such range is 0.05 eV wide. Within that stretch it comes nearest at 1.36 eV, where ε is −1.3 + 23i along a, 1.4 + 21i along b and 0.98 + 22i along c."]}, "run_times": {"this_property": ["r²SCAN single point with independent-particle optics (8 atoms, 420 k-points, 210-point k-mesh for the optics, 168 bands, k·p interpolation between the k-points): 3.3 min on 4 vCPUs (Intel Xeon)."]}}